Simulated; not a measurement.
{"formula": "Na2NpTe3", "space_group": "C2/m", "property": "relaxed structure and formation energy", "method": {"name": "r²SCAN+rVV10", "program": "dft", "known_error": "On compounds of Pa to Cm in our tests, with or without rVV10, it missed over 50 measured formation enthalpies by 0.07 to 0.08 eV per atom and 147 volumes by 2.2% on average."}, "notes": ["A learned potential took the relaxation's first steps, and DFT finished it. No distortion of lower symmetry was looked for, except any that an order of spins or orbitals brings, so the crystal may be unstable against one.", "The values with spin–orbit coupling rest on a further run, with no atom moved and the spins started along c. All the others leave it out. With Pa to Cm we haven't tested the coupling's effect on the formation energy against measurement, and it can differ much between functionals and between programs.", "The hull is built from a list of measured and predicted phases of these elements, in the same method. Most of those were relaxed by a learned potential and then loosely by DFT, which in a few left the potential's cell as it was.", "In our tests the cohesive energies of Th to Cm missed by up to 1 eV per atom.", "A label such as Na1 counts that element's sites, in the structure's order.", "The formation energy is relative to bcc Na, α-Np and trigonal Te.", "Our list of phases has no other structure of this formula, so none was compared.", "A partly filled 5f shell has several states in r²SCAN, and a calculation can end in one that is up to 0.1 eV per atom above the lowest, with another gap and another ranking of the magnetic orders.", "The moments on neptunium are the spins alone, without the orbital moment, which opposes the spin and is usually as large or larger. The real moments on neptunium, and their order, may be quite different, or they may vanish.", "Neptunium has no stable isotope, so this crystal is radioactive.", "Its gap is called direct or indirect in the zone of the magnetic cell, which is twice as large as the crystal's primitive cell and folds its bands.", "With moments on an open 5f shell, the gap in r²SCAN+rVV10 was typically one to two thirds of HSE06's in our tests, both without spin–orbit coupling, which may narrow them.", "r²SCAN+rVV10 can choose the wrong magnetic order, or give one to a crystal that really has none."], "structure": {"cell": {"a": 7.744, "b": 13.41, "c": 7.784, "beta": 109.37}, "sites": [["Na", "2a", 0, 0, 0], ["Na", "2d", 0, 0.5, 0.5], ["Na", "4g", 0, 0.3395, 0], ["Np", "4h", 0, 0.1674, 0.5], ["Te", "4i", 0.2292, 0, 0.7359], ["Te", "8j", 0.2457, 0.1751, 0.2636]], "relaxed_in": "r²SCAN+rVV10", "before_relaxation": {"source": "a calculated one from the Alexandria database", "space_group": "C2/m", "cell": {"a": 7.785, "b": 13.496, "c": 7.877, "beta": 109.34}, "sites": [["Na", "2a", 0, 0, 0], ["Na", "2d", 0, 0.5, 0.5], ["Na", "4g", 0, 0.3397, 0], ["Np", "4h", 0, 0.1672, 0.5], ["Te", "4i", 0.2259, 0, 0.7325], ["Te", "8j", 0.2459, 0.1763, 0.2679]]}}, "values": {"formation_energy_eV_per_atom": -1.166, "energy_above_hull_meV_per_atom": 10, "cohesive_energy_eV_per_atom": 3.61, "band_gap_eV": 0.92, "gap_is_direct": true, "least_direct_gap_eV": 0.92, "density_g_per_cm3": 5.8, "volume_Å3_per_atom": 31.77, "magnetic_order": "antiferromagnetic", "kind_of_order_is_decided_in_this_method": true, "net_moment_μB_per_formula_unit": 0.0, "formation_energy_with_spin_orbit_eV_per_atom": -1.158, "band_gap_with_spin_orbit_eV": 0.82, "dimensions_of_bonding": 3, "is_polar": false, "nearest_neighbours_Å": {"Np–Te": 3.05, "Na–Te": 3.13}, "neighbours": {"Na1": "6 Te (2 at 3.13 and 4 at 3.28 Å) [NaTe₆ octahedron, angles 86 to 94°]", "Na2": "6 Te (2 at 3.21 and 4 at 3.22 Å) [NaTe₆ octahedron, angles 86 to 94°]", "Na3": "6 Te (2 at 3.18, 2 at 3.22 and 2 at 3.29 Å) [NaTe₆ octahedron, angles 85 to 96°]", "Np": "6 Te (2 at 3.05, 2 at 3.06 and 2 at 3.07 Å) [NpTe₆ octahedron, angles 86 to 92°]", "Te1": "2 Np at 3.07 Å and 4 Na (1 at 3.13, 1 at 3.21 and 2 at 3.22 Å)", "Te2": "2 Np at 3.05 and 3.06 Å and 4 Na at 3.18 to 3.29 Å"}, "lowest_mixture_of_other_formulas": [{"formula": "NaNpTe2", "space_group": "R-3m", "share_of_atoms": 0.444, "formation_energy_eV_per_atom": -1.338, "structure_is_from": "Alexandria"}, {"formula": "Na2Te", "space_group": "Fm-3m", "share_of_atoms": 0.333, "formation_energy_eV_per_atom": -1.104, "structure_is_from": "the Materials Project"}, {"formula": "NpTe3", "space_group": "Cmcm", "share_of_atoms": 0.222, "formation_energy_eV_per_atom": -0.961, "structure_is_from": "the Materials Project"}], "energy_above_that_mixture_meV_per_atom": 10}, "notes_on_the_results": {"notes": ["Through their 6 Te, Na1 and Na3 each share edges with 8 Na and 4 Np, and corners with 2 Na (Na–Te–Na 174 to 175°) and 4 Np. Through its 6 Te, Na2 shares edges with 6 Na and 6 Np, and corners with 6 Na (Na–Te–Na 174 to 175°). Through its 6 Te, Np shares edges with 9 Na and 3 Np, and corners with 6 Na.", "The relaxed crystal is itself among the listed phases, one from Alexandria."]}, "run_times": {"relaxation_and_ground_state": ["The learned potential PET-OMat, first guess at the structure, which DFT may not use (12 atoms): 8 s on 4 vCPUs (Intel Xeon).", "r²SCAN+rVV10 single point (12 atoms, 3×3×3 k-mesh, spin-polarised): 95 s on 4 vCPUs (Intel Xeon).", "r²SCAN+rVV10 single point, 16 runs (spin-polarised): from 34 s (12 atoms, 5×5×5 k-mesh, light settings) to 21 min (24 atoms, 72 k-points, light settings) on 16 vCPUs (Intel Xeon), summing to 56 min.", "r²SCAN+rVV10 single point (24 atoms, 60 k-points, spin-polarised): 7.8 min on 32 vCPUs (AMD EPYC).", "r²SCAN+rVV10 relaxation (12 atoms, 96 k-points, spin-polarised, 6 steps): 4.3 min on 16 vCPUs (Intel Xeon).", "r²SCAN+rVV10 relaxation, 2 runs (24 atoms, spin-polarised, 5 steps): 20 min (60 k-points) and 25 min (32 k-points) on 32 vCPUs.", "r²SCAN+rVV10 relaxation, with its SCF unconverged, 2 runs (24 atoms, spin-polarised): 7.0 min (32 k-points) and 12 min (60 k-points) on 16 vCPUs.", "r²SCAN+rVV10 single point, with its SCF unconverged (24 atoms, 60 k-points, spin-polarised): 14 min on 16 vCPUs (Intel Xeon).", "r²SCAN+rVV10 single point with band energies, with its SCF unconverged, 2 runs (24 atoms, 60 k-points, spin-polarised): 13 min (bands at 76 k-points) and 19 min (bands at 45 k-points) on 16 vCPUs (Intel Xeon).", "r²SCAN+rVV10 single point with band energies, 2 runs (24 atoms, 60 k-points, spin-polarised): 11 min (bands at 45 k-points) and 18 min (bands at 76 k-points) on 32 vCPUs (AMD EPYC).", "r²SCAN+rVV10 single point with band energies (24 atoms, 18 k-points, bands at 13 k-points, spin-polarised): 5.8 min on 16 vCPUs (AMD EPYC).", "r²SCAN+rVV10+SOC single point with band energies (24 atoms, 18 k-points, bands at 13 k-points): 20 min on 16 vCPUs (Intel Xeon).", "Together these used 84 vCPU-hours."]}}